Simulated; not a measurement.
{"formula": "RbBaMnS4", "space_group": "P2_1/m", "property": "band gap", "method": {"name": "HSE06, without phonons or spin–orbit coupling", "program": "dft", "known_error": "In our tests on 44 magnetic insulators of 3d metals, HSE06 missed the measured gap, mostly an edge of absorption, by 0.7 eV on average, and was usually too wide."}, "notes": ["The least direct gap is taken within one spin.", "Coordinates of k are in the reciprocal axes of the conventional cell.", "The remaining notes are on the crystal's structure and ground state.", "r²SCAN+rVV10 can choose the wrong magnetic order, or give one to a crystal that really has none."], "values": {"band_gap_eV": 1.25, "gap_type": "indirect, but nearly direct", "valence_top_at": "zone-boundary point k = (0.5, 0, 0)", "conduction_bottom_at": "zone-boundary point k = (0.5, 0, −0.5)", "least_direct_gap_eV": 1.27, "least_direct_gap_at": "zone-boundary point k = (0.5, 0, −0.5)"}, "structure": {"cell": {"a": 6.542, "b": 6.665, "c": 9.348, "beta": 109.26}, "sites": [["Rb", "2e", 0.1682, 0.25, 0.409], ["Ba", "2e", 0.2807, 0.25, 0.9701], ["Mn", "2e", 0.6708, 0.25, 0.7819], ["S", "2e", 0.822, 0.25, 0.0227], ["S", "2e", 0.8931, 0.25, 0.6651], ["S", "4f", 0.4681, -0.0002, 0.7299]], "relaxed_in": "r²SCAN+rVV10", "starting_structure": "a calculated one from the Alexandria database"}, "ground_state": {"method": "r²SCAN+rVV10", "program": "dft", "energy_above_hull_meV_per_atom": 72, "band_gap_eV": 0.6, "magnetic_order": "ferromagnetic"}, "notes_on_the_results": {"notes": ["Both edges belong to the majority spin."]}, "run_times": {"this_property": ["HSE06 single point with band energies (14 atoms, 24 k-points, bands at 6 k-points, spin-polarised): 66 s on 16 vCPUs (Intel Xeon)."]}}